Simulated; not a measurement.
{"film": "amorphous In–Ga oxide (In:Ga = 3:1)", "defect": "one H in an oxygen vacancy", "method": "Plane-wave PAW DFT in VASP 6.6.1, with the potentials In_d, Ga_d_GW, Zn, O and H, at 450 eV, in a periodic amorphous cell of about 72 metal atoms, made self-consistent at the one k-point (¼, ¼, ¼). Each run begins with a rough one in PBEsol, which in a charged cell gives a BRMIX warning, as it starts from neutral atoms. Every run is a single point at a structure that r²SCAN relaxed in our DFT code, in a cell that a learned potential had quenched. A defect's structure is a minimum from a search about one site. It needn't be the lowest there, nor its charge the stable one. The cell has one defect for about 100 O, and a uniform background cancels any charge. Its O are matched to the perfect film's by the least movement, which also names any vacant site, and a distance from the defect is from the nearest of that site and its H. r²SCAN and LAK are meta-GGAs, and HSE06 is a screened hybrid. A shift is a core electron's binding energy, as XPS sees it, less its element's mean in the perfect cell. An initial-state shift has no hole, and is that of the depth of r²SCAN's 1s level, for the metals too. A shift with the hole comes from the cost in total energy of taking an electron from one atom's O 1s, In 3d, Ga 2p or Zn 2p shell and out of the cell, while the valence electrons relax, without spin, and the atoms and the other core electrons are held. That cost less the 1s level's depth is set against its mean over eight O, or two atoms of that metal, drawn at random from the perfect cell, and the difference is added to the initial-state shift. A defect's cell is aligned with the perfect one on the levels of the half of the atoms that lie furthest from the defect. The atoms described are any hydroxyl's O, the nearest metal to any H on metal and, where electrons are trapped, the nearby metal or pair of metals whose spheres gain most s electrons in r²SCAN. Beside an H, those must also match the metals that hold the electrons in our DFT code. If that leaves no O or no metal, the most changed one is added, which is that within 4 Å whose 1s level the defect moves most, up or down. In, Ga and Zn count as bonded to O within 2.65, 2.35 and 2.5 Å, and to H within 2.45, 2.2 and 2.25, and H to O within 1.3.", "film's_making": "The film is modelled by 8 cubic, periodic and stoichiometric cells of 180 atoms, with no surface and no hydrogen of their own. A learned potential cooled each from a melt, at 10 K/ps from 1,900 to 700 K, at no pressure. r²SCAN relaxed the cells to zero pressure, though a cube keeps a shear stress of about 1 GPa, and aged them: it put a vacancy (neutral, and +2) or a proton at each O, or a hydride beside each metal atom, relaxed, undid that and relaxed again, and kept any form that was over 0.04 eV lower with no O–O or metal–metal bond. A wider search can still find lower ones. A sputtered or ALD film isn't made so, and its structure may differ.", "known_errors": "An initial-state shift can have the wrong sign beside a defect: in our first 450 or so defects, r²SCAN's hole added 0.4 to 1.0 eV at a hydroxyl, and took 0.3 to 1.0 eV from a metal with trapped electrons, 0.2 ± 0.1 from a hydride's metal and 0.1 ± 0.2 from an O beside a vacancy. Beside a charged defect that was alone, with no free carriers, the shifts would be roughly 0.2 eV higher for each positive charge and lower for each negative one, which can be 100% of them, and that isn't added. The few drawn atoms leave the zero of the shifts with a hole unsure by about 0.04 eV, or 8% of a shift of 0.5 eV. In five defects' cells, a cutoff of 600 eV or four k-points moved r²SCAN's shifts by at most 0.01 eV, or 2% of their mean size. Between gases, such shifts were within about 5% of those of PySCF with all electrons, though each metal had only two or three gases. No larger cell was tried, and no second code has repeated a film.", "lab_check": "Against hydroxyls' measured O 1s shifts in eight crystalline hydroxides and oxyhydroxides, r²SCAN's were 14% (0.16 eV) off on average, mostly too small, which passes our bar of 25%. LAK's and HSE06's were 12% off. In amorphous InGaZnO₄, ZnGa₂O₄ and ZnAl₂O₄, seven separations of O 1s from a metal's line, less the same in that metal's own oxide, were 92% (0.23 eV) off in r²SCAN, which misses that bar, though the sources themselves scatter by 0.1 to 0.3 eV. The shifts of metal–metal bonds in GaSe and InSe had the right sign and were 33% too small, but are too few for a test. No shift at a vacancy or a hydride was checked.", "series": "XPS shifts: single H atoms in oxygen vacancies in amorphous In–Ga oxide (In:Ga = 3:1)", "cell": {"name": "cell 4, site 170", "atoms_with_no_defect": "In54 Ga18 O108", "side_Å": 13.26, "film's_density_g/cm³": 6.51}, "charge": "+1", "hydrogen_is": "H on metal", "metals_about_the_vacant_site_in_the_perfect_film": "In3", "atoms_within_4_Å_of_the_defect_or_described_below,_by_their_numbers_in_this_cell,_xyz_in_Å": "the vacant site: 0.09 0.10 0.04; H 179: 0.00 0.00 0.00; In 23: -0.90 -1.06 1.44; In 12: 1.55 -0.99 -0.88; In 20: -1.44 1.51 -0.60; O 121: -2.57 0.21 0.65; O 98: 2.55 -0.11 1.13; O 170: 0.96 -2.52 0.31; O 114: -1.86 -0.09 -2.03; O 128: -0.42 0.66 2.84; O 76: 0.13 2.58 -1.57; O 160: 2.09 0.44 -2.27; O 117: -1.88 -2.57 0.12; O 93: -0.91 3.06 0.95; O 102: 0.54 -1.96 2.78; O 112: 0.51 -2.03 -2.83; In 2: -3.15 -1.32 -1.02; In 19: 1.70 -0.27 3.33; In 42: 3.34 1.80 0.59; In 0: 0.25 2.73 2.68; O 77: 1.92 3.14 1.35; In 24: -0.18 -3.80 -0.72; In 27: 0.88 1.87 -3.41", "atoms": [{"line": "O 1s of atom 170", "is": "the most changed O within 4 Å", "neighbours_(and_how_many_O_each_metal_has)": "In at 2.00 Å (5 O), In at 2.03 Å (5 O), In at 2.24 Å (6 O), In at 2.62 Å (6 O)", "from_the_defect_Å": 2.72, "in_the_perfect_film": "In at 1.99 Å (5 O), In at 2.06 Å (5 O), In at 2.17 Å (6 O)", "moved_from_there_Å": 0.23, "initial-state_shift_in_r²SCAN_eV": -0.13, "of_which_the_change_from_the_perfect_film_eV": 0.4, "shift_with_the_hole_eV": {"r²SCAN": -0.31, "LAK": -0.35, "HSE06": -0.31}}, {"line": "In 3d of atom 23", "is": "the nearest metal to an H on metal", "neighbours": "O at 2.17, 2.17, 2.23, 2.24, 2.27 and 2.62 Å; H at 2.00 Å; nearest metal In at 3.29 Å", "from_the_defect_Å": 2.0, "in_the_perfect_film": "O at 2.07, 2.18, 2.19, 2.25, 2.26 and 2.27 Å; nearest metal In at 3.24 Å", "moved_from_there_Å": 0.08, "initial-state_shift_in_r²SCAN_eV": 0.49, "of_which_the_change_from_the_perfect_film_eV": 0.66, "shift_with_the_hole_eV": {"r²SCAN": 0.3, "LAK": 0.33, "HSE06": 0.3}}], "other_atoms_within_4_Å": {"columns": "the atom (and its neighbours), its distance from the defect in Å, its initial-state shift in r²SCAN, and the change in that from the perfect film, in eV", "rows": ["In 12 (5 O and 1 H, was 5 O) 2.04 0.27 0.59", "In 20 (5 O and 1 H, was 6 O) 2.17 0.13 0.62", "O 121 (In4) 2.66 0.57 0.36", "O 98 (In4, was In3) 2.70 0.32 0.36", "O 114 (In3) 2.76 0.09 0.26", "O 128 (In4) 2.90 0.04 0.17", "O 76 (In4) 2.96 0.15 0.23", "O 160 (In4) 3.07 0.34 0.23", "O 117 (In4) 3.19 0.24 0.11", "O 93 (In4) 3.26 -0.04 0.18", "O 102 (In4) 3.44 0.28 0.13", "O 112 (In4) 3.52 0.13 0.02", "In 2 (5 O) 3.57 -0.06 0.16", "In 19 (6 O) 3.68 0.02 0.15", "In 42 (5 O) 3.71 0.10 0.06", "In 0 (6 O) 3.73 0.10 0.09", "O 77 (In3Ga) 3.79 0.18 0.04", "In 24 (5 O) 3.88 0.19 0.14", "In 27 (5 O) 3.95 0.10 0.07"]}, "initial-state_shifts_in_r²SCAN_of_the_cell's_107_O": {"mean_change_from_the_perfect_film_of_the_12_within_4_Å_eV": 0.21, "greatest_eV": {"here": 0.76, "at_the_same_sites_in_the_perfect_film": 0.73}, "number_over_+0.8_eV": {"here": 0, "at_the_same_sites_in_the_perfect_film": 0}}, "rough_addition_to_the_shifts_beside_the_defect_if_it_were_alone,_with_no_background_or_free_carriers,_as_a_point_charge_in_the_film's_calculated_static_permittivity_eV": 0.17, "mean_seconds_for_one_hole_on_16_vCPUs,_with_the_last_two_starting_from_r²SCAN's_orbitals": {"the start in PBEsol": 270, "r²SCAN": 378, "LAK": 570, "HSE06": 2512}, "run_times": ["r²SCAN ground state, with core levels and field gradients, in VASP, 2 runs (180 atoms): 475 to 552 s each on 16 vCPUs (AMD EPYC, Intel Xeon).", "single points with a core hole in r²SCAN, then LAK, then HSE06, in VASP, 2 runs (180 atoms): 2,937 to 4,525 s each on 16 vCPUs (AMD EPYC, Intel Xeon).", "LAK ground state, with core levels and field gradients, in VASP (180 atoms): 861 s on 16 vCPUs (AMD EPYC).", "HSE06 ground state, with core levels and field gradients, in VASP (180 atoms): 2,572 s on 16 vCPUs (AMD EPYC)."]}